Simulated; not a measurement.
{"formula": "SrMg2Ge2", "space_group": "I4/mmm", "property": "optical response and colour of a metal", "method": {"name": "r²SCAN", "program": "dft", "known_error": "In our tests on 21 metals, its reflectance near 633 nm missed the measured one by 4 percentage points in the median, but by 19 to 28 in copper, TiN and AuAl₂, and in an earlier test by 38 in VN."}, "notes": ["The spectrum is that of independent particles, without local fields or spin–orbit coupling. The free electrons' damping isn't calculated, but taken as 0.1 eV. The transitions between bands are smeared by 0.1 eV, and their lifetimes, which would smooth peaks and dips, are left out.", "A reflectance is a flat surface's at normal incidence, and the colour is that of its mirror reflection in daylight. They and ε are means over polarisations. The film is free-standing and has that mean ε, and the sunlight is AM1.5G. The sphere is far smaller than the wavelength, and a value for a range is a mean over photon energy.", "The lowest plasmon is taken as the first energy at which ε₁ rises through zero with an ε₂ under 2, or under 5 if that zero is sharp. The strongest peak of energy loss can lie far higher. Over 8 eV ε₁ often grazes zero, so the plasmon can be many eV wide, and another zero could have counted. Its energy hasn't been tested against measurement."], "structure": {"cell": {"a": 4.52, "c": 11.44}, "sites": [["Sr", "2a", 0, 0, 0], ["Mg", "4d", 0, 0.5, 0.25], ["Ge", "4e", 0, 0, 0.3869]], "relaxed_in": "r²SCAN", "starting_structure": "a calculated one from the Alexandria database"}, "values": {"unscreened_plasma_energy_of_free_electrons_eV": 2.8, "polarisation_of_plasmon_and_onset": "none, as they are those of the mean ε", "lowest_plasmon_eV": 12.97, "interband_onset_eV": null, "reflectance_percent": {"450 nm": 47, "550 nm": 51, "633 nm": 50, "650 nm": 49}, "permittivity_at_633_nm": {"ε1": 6.2, "ε2": 18}, "interband_ε2": {"0.5 eV": 12, "0.75 eV": 7.3, "1 eV": 7.6, "1.25 eV": 8.5, "1.5 eV": 16, "2 eV": 17, "3 eV": 14, "5 eV": 6.8}, "colour_CIELAB": {"L*": 76, "a*": -2, "b*": 3, "C*": 3}, "sunlight_absorbed_by_an_opaque_piece_percent": 54, "daylight_through_a_10_nm_film_percent": 25, "width_of_hyperbolic_range_eV": 0.0, "absorption_of_a_small_sphere_in_water_um2_per_um3": {"400 to 700 nm": 12, "700 to 1350 nm": 2.9}, "mean_interband_ε2_from_800_to_2500_nm": 9.3}, "ground_state": {"method": "r²SCAN", "program": "dft", "energy_above_hull_meV_per_atom": 0, "magnetic_order": "none"}, "notes_on_the_results": {"notes": ["The free electrons' plasma energy is 2.80 eV (2.8 across c and 2.9 along c). The mean ε₁ first rises through zero at 0.66 eV, but with an ε₂ of 11 that is too damped to count as a plasmon. The lowest zero that is sharp, or has little loss, is the plasmon at 12.97 eV.", "Up to 8 eV, the mean ε₂ of the transitions between bands has local peaks of 23 at 1.7 eV and 16 at 3.6 eV. It is already over 1 at 0.3 eV, the lowest energy that is looked at, so no onset is given. A clear window, in which it stays under 1 just above the plasmon, is looked for only where the plasmon lies under 5 eV.", "At 633 nm, by axis, ε is 15 + 11i across c and −11 + 32i along c. Depending on the polarisation, it reflects 41% across c and 68% along c, a contrast of 27 points.", "Between 0.5 and 5 eV, a small sphere of it in water absorbs with its most prominent peak at 0.73 eV, where its cross-section for each volume is 8.3 μm² per μm³ and ε is −1.8 + 6.4i for the polarisation that absorbs most. By 5 eV that cross-section has risen further, to 74. The sphere's plasmon needs ε₁ near −3.5 and a small ε₂.", "From 2.81 eV to 3.83 eV, ε₁ is negative for one polarisation and positive for another, and that is the widest of several such stretches. But to count as hyperbolic it has to be larger in size than ε₂ in both, and no such range is 0.05 eV wide. Within that stretch it comes nearest at 3.59 eV, where ε is 3.9 + 15i across c and −4.5 + 17i along c."]}, "run_times": {"this_property": ["r²SCAN single point with independent-particle optics (5 atoms, 512 k-points, 39 empty bands): 3.0 min on 4 vCPUs (AMD EPYC)."]}}